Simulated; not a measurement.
{"title": "XeF₂ breaking its Xe–F bond, on bare NiSi(010), in the setting Pnma, whose b is the shortest axis", "sort": "an etchant's dissociation", "process": "chemical etching, by neutral molecules or atoms in a vacuum, with no ions, light or solvent", "equation": "the surface + XeF₂(g) → 2 F (each on 1 Si) + Xe (resting on 1 Ni)", "notation": "A star marks an atom that is bound to the rest of the solid, a dot a dangling bond, and (g) one molecule or atom in the gas.", "surface": "bare NiSi(010), in the setting Pnma, whose b is the shortest axis.", "molecules": ["XeF₂, xenon difluoride"], "series": [{"series": "A molecule breaks one of its bonds on a bare surface (the surface: bare NiSi(010), in the setting Pnma, whose b is the shortest axis)", "what_changes": "the etchant", "here": "XeF₂"}, {"series": "A molecule breaks one of its bonds on a bare surface (the etchant: XeF₂)", "what_changes": "the surface and its site", "here": "bare NiSi(010), in the setting Pnma, whose b is the shortest axis"}], "method": {"slab": "The slab was cut from the bulk crystal, with 5 atomic layers. The lowest 2 are held at the bulk's places. For this record DFT relaxed all but the 32 held atoms of the slab's 80 (Ni₄₀Si₄₀), in a periodic cell of 10.18 by 11.09 Å at 90° (1.13 nm²) that is 25 Å high.", "dft": "Plane-wave PAW DFT, with a cutoff of 570 eV (around which the plane waves fade out), a 3×3 mesh of k-points shifted from Γ by 0.5 and 0.5 of a step, Gaussian smearing of 0.2 eV and a dipole correction. Each gas is one molecule in a box, at the same cutoff. Structures were converged on r²SCAN+rVV10's own forces, to 0.03 eV/Å unless a doubt says otherwise, by our optimiser, in which a learned potential only chooses the next point. Each energy is then a single point with a search for lower electronic states, magnetic ones included. The values in rev-vdW-DF2 and RPBE are such single points on r²SCAN+rVV10's structures, and not those methods' own minima or saddles. RPBE has no dispersion term, so can put a state that dispersion binds, as it does a large adsorbed molecule, far too high.", "search": "Paths were searched with the potential PET-MAD (PET-MAD-S 1.6, learned from r²SCAN without spin), with D3(BJ) added. From 5 choices of reacting atoms it relaxed 80 poses with the bonds half made, tried to climb from 16 of them to saddles, and drove the bonds from 10 other starts, and found 10 paths, repeats included. The choices were of these sorts: with only F drawn to Si; with only F drawn to Ni. One of the lowest paths was then tried in DFT. A lower path, or another reaction altogether, may exist. Any barrier between the gas and the path's start wasn't searched for in DFT. Beside those counts, a second search from 40 new starts, with another learned potential, offered DFT no further path. The lowest product was sought from poses of the whole gas, and then by 406 relaxations in another learned potential, with the fragments set down at random sites or as in like cases' products. DFT relaxed 4 of the forms that those searches gave. The times that are listed leave out those searches' runs on the potentials.", "zero_point_terms": "They are harmonic, from the vibrations of 10 atoms at and around the reacting bonds, with all the others held."}, "known_errors": ["This sort of step hasn't been checked against measurements. Where 17 saddles from the same search were set against experiments, mostly for small molecules on silicon and metals, r²SCAN+rVV10's energy from the gas was off by 0.38 eV on average (70% of their mean size), and too low in 16. In a related check of 14 measured bonds of H, O, Cl and I atoms to metals, r²SCAN+rVV10 overbound by a mean 12% (28% in the four with a halogen), where RPBE erred by 5%.", "In a random 44 steps with a whole barrier, a harder search from another seed moved that by a mean 0.04 eV (3%), and lowered no highest saddle by over 0.05 eV, but in two it found only a barrier 0.3 or 0.5 eV (5 or 48%) higher. Of eight with a partial or stray path, it lowered one by 1.05 eV (75% of those barriers' mean). Of 11 with no barrier, it gave a saddle in one. ", "Energies are electronic ones, extrapolated to no smearing, with no zero-point, thermal or entropy terms and no spin–orbit coupling. They hold for this slab and coverage, and the slab's size wasn't varied for this case."], "reacting_bonds": {"mechanism_searched": "One Xe–F bond parts. The halves were drawn towards open atoms of the surface, but are free to end anywhere, or to part further.", "site_and_mechanism": "with only F drawn to Si", "bonds_to_break": ["F82–Xe81"], "pairs_that_the_search_drew_together": ["Si73–F82"]}, "outcome": "No barrier was found along this path. DFT followed it downhill to the reacted state. It starts 0.17 eV below the reactants apart, with the gas's nearest atom 3.3 Å from one of the surface's. The lowest product found with no other bond of the gas parted is F (on 1 Si) + XeF (on 1 Si).", "values": [{"quantity": "barrier from the path's start to its end", "definition": "No saddle was found, in r²SCAN+rVV10. The other methods didn't test that.", "eV": {"r²SCAN+rVV10": 0.0}}, {"quantity": "reaction energy", "definition": "The energy of the path's end less that of the reactants apart. It's negative where the step releases energy. The product is the minimum in which this path ends, and may not be the lowest.", "eV": {"r²SCAN+rVV10": -8.26, "rev-vdW-DF2": -7.47, "RPBE": -6.8}, "agreement": "The slab's 2 methods with dispersion agree on the sign, and span 0.79 eV, or 10% of r²SCAN+rVV10's value. RPBE, without dispersion, has the same sign as r²SCAN+rVV10.", "zero_point_term_to_add_eV": {"r²SCAN+rVV10": 0.06}}, {"quantity": "reaction energy to the lowest product found, with no further reaction", "definition": "The energy of the same bond's splitting, to the lowest product of a separate search over sites and conformers, which a learned potential proposed and DFT relaxed. No path to that product was calculated. This case's series take this value. In it Xe81 is bonded to F83 and Si73; F82 is bonded to Si79. The path's own product is lower, but has reacted further.", "eV": {"r²SCAN+rVV10": -4.08, "rev-vdW-DF2": -3.66, "RPBE": -3.15}, "agreement": "The slab's 2 methods with dispersion agree on the sign, and span 0.42 eV, or 10% of r²SCAN+rVV10's value. RPBE, without dispersion, has the same sign as r²SCAN+rVV10."}], "states": {"about": "All of these are r²SCAN+rVV10's, unless a key names another method. An atom's number is its place in the cell, and a bonded neighbour is any atom within about 1.3 times the sum of the covalent radii, which at a saddle can be a mere contact. Energies count from the surface before the step, with any arriving gas far away. Bader's charges are left out where their basins were doubtful, and on a slab with covalent bonds between like atoms, where their signs can mislead. Löwdin's are on another scale, and are too positive by the electrons that their orbitals miss, as their mean shows. Where a molecule has no bound empty level, its LUMO is a state of its box. The dipole is the whole cell's, and is positive where its positive end is on top.", "in_order": [{"state": "the surface before the step", "is": "a minimum", "bonded_neighbours_Å": {"Si73": "Ni71 2.22, Ni65 2.34, Ni53 2.36, Ni49 2.36, Si61 2.46"}, "loewdin_charges_e": {"Si73": -0.29, "mean of all atoms": 0.12}, "work_function_eV": 4.78, "dipole_e_Å": 0.1}, {"state": "the arriving gas", "is": "a molecule of XeF₂", "lengths_Å": {"F82–Xe81": 1.99}, "bonded_neighbours_Å": {"Xe81": "F82 1.99, F83 1.99", "F82": "Xe81 1.99"}, "loewdin_charges_e": {"Xe81": 1.22, "F82": -0.52, "mean of all atoms": 0.06}, "homo_lumo_gap_eV": {"r²SCAN+rVV10": 4.71}}, {"state": "the path's start", "is": "no minimum, but the point from which DFT's free relaxation began, as the potential's search placed it", "energy_eV": -0.17, "lengths_Å": {"F82–Xe81": 2.01, "Si73–F82": 3.3}}, {"state": "the path's end", "is": "a minimum", "energy_eV": -8.26, "lengths_Å": {"F82–Xe81": 3.42, "Si73–F82": 1.61}, "bonded_neighbours_Å": {"Si73": "F82 1.61, Ni71 2.28, Ni49 2.37, Ni65 2.42, Ni53 2.43, Si61 2.48", "Xe81": "Ni71 2.97", "F82": "Si73 1.61"}, "loewdin_charges_e": {"Si73": 0.29, "Xe81": 0.12, "F82": -0.47, "mean of all atoms": 0.12}, "work_function_eV": 4.78, "dipole_e_Å": 0.1, "other_bonds_since_the_reactants": "Ni71–Xe81 and Si75–F83 formed, and Xe81–F83 parted"}]}, "structures": {"about": "Positions in Å of the reacting groups and the atoms that hold them, with the vacuum along +z. The minima and saddles are r²SCAN+rVV10's. The slab is periodic in its plane, so two bonded atoms may be printed a cell apart.", "the path's start": "Ni49 0.00 1.67 11.26; Ni53 2.54 1.10 11.26; Si61 3.49 3.32 11.16; Ni65 2.46 4.94 12.52; Ni71 -0.12 4.20 12.62; Si73 1.58 2.77 12.63; Si75 -3.51 2.77 12.62; Xe81 1.14 3.62 17.76; F82 0.98 2.93 15.87; F83 1.30 4.29 19.63", "the path's end": "Ni49 0.02 1.67 11.30; Ni53 2.56 1.09 11.18; Si61 3.47 3.28 11.20; Ni65 2.47 4.95 12.45; Ni71 -0.10 4.23 12.69; Si73 1.60 2.71 12.72; Si75 -3.50 2.72 12.72; Xe81 -0.57 3.88 15.60; F82 1.97 2.09 14.17; F83 -3.19 2.12 14.18"}, "notes_on_the_results": {"doubts": ["This five-layer slab takes a (1×2) distortion of up to 0.5 Å, which is calculated and not a measured one, and an adsorbate can change it."]}, "run_times": ["search for the step's paths with the learned potential PET-MAD and D3(BJ) (83 atoms): 692 s on 16 vCPUs (Intel Xeon).", "starts for a second search with the learned potential PET-MAD and D3(BJ) (83 atoms): 199 s on 8 vCPUs (Intel Xeon).", "searches for saddles and their ends with a learned potential, and not DFT (83 atoms): 41 s on one shared H100.", "r²SCAN+rVV10 relaxation, with the learned potential PET-MAD choosing the steps, 5 runs (80 to 83 atoms): 149 to 692 s each on 16 vCPUs (AMD EPYC, AMD EPYC 9755).", "r²SCAN+rVV10 single point, with a search for lower electronic states, 7 runs (80 to 83 atoms): 537 to 1,903 s each on 16 vCPUs (AMD EPYC, AMD EPYC 9755, Intel Xeon, Intel Xeon 6975P-C).", "r²SCAN+rVV10 relaxation of a molecule in the DFT code, with the learned potential PET-MAD choosing the steps (3 atoms): 23 s on 8 vCPUs (AMD EPYC).", "r²SCAN+rVV10 single point of a molecule in the DFT code, with a search for lower electronic states (3 atoms): 21 s on 8 vCPUs (AMD EPYC).", "r²SCAN+rVV10 search for saddles and their ends in the DFT code, with the learned potential PET-MAD choosing the steps (83 atoms): 2,269 s on 16 vCPUs (AMD EPYC).", "rev-vdW-DF2 single point, with a search for lower electronic states, 3 runs (80 to 83 atoms): 429 to 519 s each on 16 vCPUs (AMD EPYC 9755, Intel Xeon).", "RPBE single point, with a search for lower electronic states, 3 runs (80 to 83 atoms): 330 to 935 s each on 16 vCPUs (AMD EPYC, AMD EPYC 9755, Intel Xeon).", "rev-vdW-DF2 single point of a molecule in the DFT code, with a search for lower electronic states (3 atoms): 26 s on 8 vCPUs (Intel Xeon).", "RPBE single point of a molecule in the DFT code, with a search for lower electronic states (3 atoms): 15 s on 8 vCPUs (Intel Xeon).", "r²SCAN+rVV10 force constants by finite differences in the DFT code, 2 runs (80 to 83 atoms): 2,377 to 3,652 s each on 16 vCPUs (AMD EPYC 9755).", "r²SCAN+rVV10 force constants by finite differences in the DFT code (3 atoms): 111 s on 8 vCPUs (Intel Xeon)."]}